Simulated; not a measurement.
{"formula": "Yb5Ir3", "space_group": "P4/ncc", "property": "orbital make-up of the electronic states", "method": {"name": "r²SCAN, with Löwdin's projections of the states", "program": "our DFT code", "known_error": "In our tests on 61 crystals, our DFT code and VASP agreed within 0.05 eV on a centre and 1 point on a share nine times in ten, but another choice of orbitals often changes a share by 10 to 60% of itself, and typically moves a centre by 0.1 eV, or by 0.3 for an early metal's d and 0.7 for a metal's p."}, "notes": ["Our DFT code projects the states on free atoms' orbitals, made orthogonal by Löwdin's method, and our own script averages over energy, so counts and shares are approximate.", "A shell's centre is the mean energy of the middle 80% of its filled states, over all its element's atoms, and its marks are the means around their 10% and 90% points. Its count includes its share of the bonds, so a formally empty shell has one too.", "Energies are from the Fermi level, and states are counted down to −12 eV, or −17 for Yb 5d. A shell may have gaps between its marks, so its centre is a mean and needn't be a level. Weight in a distant band can pull a mark far out, and the centre too.", "Densities of states are of both spins, and are converged to about 5%, except beside narrow peaks and in dips. Those at the Fermi level are averaged over about 0.1 eV, so beside a steep edge they take in its tail.", "The rest of the states lies in shells that aren't named, such as most elements' outer s, or in no orbital, as between the atoms. Most metals' empty p shells aren't projected on, so their neighbours' counts and shares take in part of that weight.", "The d shell of Yb is wide enough to take in part of the neighbours' states, so its weight in the filled states and at the Fermi level can be too high.", "These states are calculated without spin–orbit coupling, which would split Ir 5d and Yb 4f.", "The remaining notes are on the crystal's structure and ground state.", "r²SCAN binds trivalent Yb too weakly, by about 0.6 eV for each Yb atom beyond its usual error, and divalent YbCl₂ by 0.4, in our tests against measurement. It also puts Yb's filled 4f levels too high, which narrows the gap of a compound of divalent Yb or closes it.", "r²SCAN can give a metal moments that are too large, or that the real one lacks, and can choose the wrong order."], "caution": "The crystal's structure or ground state is in some doubt; see the notes after the results.", "structure": {"origin_choice": 2, "cell": {"a": 10.768, "c": 6.216}, "sites": [["Yb", "4b", 0.75, 0.25, 0], ["Yb", "16g", 0.0405, 0.1645, 0.132], ["Ir", "4c", 0.25, 0.25, 0.3841], ["Ir", "8f", 0.0959, 0.9041, 0.25]], "relaxed_in": "r²SCAN", "starting_structure": "a calculated one from the Materials Project"}, "values": {"filled_shells": {"Yb 5d": {"electrons_per_atom": 1.8, "centre_eV": -2.41, "lower_mark_eV": -4.0, "upper_mark_eV": -0.6}, "Yb 4f": {"electrons_per_atom": 13.5, "centre_eV": -0.85, "lower_mark_eV": -1.3, "upper_mark_eV": -0.4}, "Ir 5d": {"electrons_per_atom": 8.2, "centre_eV": -2.23, "lower_mark_eV": -3.1, "upper_mark_eV": -1.1}}, "states_at_the_fermi_level_per_eV_per_atom": 2.55, "mean_states_per_eV_per_atom_in_ranges_from_the_fermi_level": {"−1.5 to 0 eV": 5.8, "−0.3 to 0 eV": 1.68, "0 to 0.3 eV": 1.24, "0 to 1.5 eV": 0.7}, "shares_at_the_fermi_level_percent": {"Yb 4f": 86, "Yb 5d": 7, "Ir 5d": 5, "the rest": 3}, "states_at_the_fermi_level_per_eV_per_atom_of_its_element": {"Yb 5d": 0.27, "Yb 4f": 3.5, "Ir 5d": 0.34}}, "ground_state": {"method": "r²SCAN", "program": "our DFT code", "energy_above_hull_meV_per_atom": 0, "magnetic_order": "antiferromagnetic", "kind_of_order_is_decided_in_this_method": false}, "notes_on_the_results": {"notes": ["Within 1.5 eV of the Fermi level the density of states, per eV and atom and averaged over about 0.1 eV, is highest (18.89) at −0.95 eV. It stays above half of that from −1.08 to −0.83 eV. Within 1.5 eV of the Fermi level it is lowest (0.34) at +0.50 eV.", "The remaining notes are on the crystal's structure and ground state.", "Learned potentials relaxed some other structures of this formula and put them higher, and DFT didn't calculate them, so one may still be lower.", "The magnetic order is undecided, since the lowest states are too close to rank with confidence.", "Spin–orbit coupling takes the ground state's density of states at the Fermi level from 2.55 to 3.56 per eV per atom. So large a change may come from a sharp peak, and is then unreliable.", "Spin–orbit coupling takes the ground state's largest spin moment from 0.42 to 0.29 μB."]}, "run_times": {"this_property": ["Our DFT code, r²SCAN single point with density of states, with its SCF unconverged (32 atoms, 96 k-points, 396-point k-mesh for the density of states, spin-polarised): 30 min on 16 vCPUs (Intel Xeon).", "Our DFT code, r²SCAN single point with density of states (32 atoms, 96 k-points, 396-point k-mesh for the density of states, spin-polarised): 2.0 h on 32 vCPUs (Intel Xeon).", "Together these used 72 vCPU-hours."]}}